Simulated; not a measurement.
{"material": "amorphous SiO₂/largely crystalline HfO₂ with an oxide layer of Ac", "family": "dipole layers between amorphous silica and largely crystalline hafnia", "design": {"dopant": "Ac", "codopant": null, "share": 50}, "added_cations_1e14_per_cm2": {"Ac": 7.26}, "method": "Learned potentials made this structure. NEP89 quenched the two films, and PET-MAD relaxed them, and then, with every mass set to 25 u, melted the middle of the stack at 5000 K, held it at 3200 K for 4.5 ps, cooled it to 1400 K in 9 ps and then to 100 K, and relaxed it. r²SCAN at 500 eV (PAW, Γ point, dipole correction) then relaxed it for up to 12 steps, towards 0.12 eV/Å. Atoms tagged 0 stayed where the potentials put them, and those tagged 2 moved as one body. The undoped stacks' and crystalline oxides' values were calculated beforehand in the DFT code, with the same PAW files. A threshold shift is the vacuum step of a blank, which is the same stack with a layer of HfO₂, less this stack's.", "check_against_measurements": "This method missed its check: for six elements, differences between mean shifts were 0.32 V off, where 0.25 was allowed and predicting no change gives 0.44. That supports a large change's direction, and not its size. The other quantities are unchecked. No measured shift was compared for Ac.", "limits": "There is no silicon channel, gate metal or fixed charge, and the layer was put at the interface by hand. The potentials have no explicit long-range electrostatics. PET-MAD's energies favour large dipoles more than r²SCAN's do, so it probably exaggerates differences between layers. The slab's free faces can set its gap. The melt's height is fixed by an assumed volume for each oxide, which the added thickness mostly repeats.", "note": "This is one small glass. Its step scatters from glass to glass by 0.6 to 1.2 V, depending on the layer, so only the mean of many is a prediction. A state's shares are as the DFT code divides it among the atoms, and another division would give other shares.", "zero_of_the_shifts": "The blank only adds HfO₂ to HfO₂, which should shift nothing, yet its vacuum step lies 0.26 ± 0.05 V from that of the stack with no layer, for an unknown cause. So the zero of these shifts is unsure by about that much, and those from the blank were mostly more negative than the measured ones.", "threshold_shift_of_all_cells_V": {"mean": -0.705, "standard_error": 0.076, "cells": 128, "mean_from_the_stack_with_no_layer": -0.44}, "r2SCAN": {"vacuum_step_hafnia_less_silica_eV": 0.2, "slab_gap_eV": 3.868, "highest_filled_state_shares": {"Si": 0.0, "O": 0.95, "Hf": 0.05, "Ac": 0.0}, "lowest_empty_state_shares": {"Si": 0.26, "O": 0.69, "Hf": 0.01, "Ac": 0.05}, "threshold_shift_V": -2.175, "largest_force_left_eV_per_angstrom": 0.118, "dopants": {"Ac": {"effective_coordination_number": 5.79, "oxygen_bond_angstrom": 2.535, "share_of_its_oxygens_on_Si": 0.53, "share_of_its_oxygens_on_Hf": 0.67}}, "Si_O_Si_bridges": 39, "oxygens_on_one_Si": 18, "O_O_bonds": 0}, "structure_from_the_learned_potentials": {"cell_angstrom": [10.5, 10.5, 30.0], "elements": "Si Si O O O Si O Si Si O O Si O O Si O O O O O O Si O O Si Si Si Si O O O Si O O O O Si O Si O O O O O Si O O O Si O O Si O Si O O Si O O O Si O Si O O O O O Si O Si O O O O Hf O Hf O Hf O O Hf O Hf Hf O O Hf O O O Hf O Hf O Hf O O O Hf O Hf O Hf Hf O Hf O O O O O O O O O O O O Hf O O O O Hf Hf O O Hf O O O Hf Hf Hf O Hf O O Hf O O O Ac O Ac O O O Ac Ac O Ac O Ac O O O Ac O Ac O O", "tags": "01101100010001111011011010111101100111011111110010010011101000001100010021211111222212222112121221111122111221211121212122121212122221222111221111111111111111111111", "positions_angstrom": [[5.265, 9.789, 6.282], [7.568, 5.768, 9.322], [3.122, 7.274, 17.75], [4.364, 3.748, 6.687], [8.649, 5.36, 10.473], [1.327, 5.356, 12.756], [2.082, 4.79, 7.338], [4.171, 7.804, 8.296], [0.012, 1.104, 7.009], [1.071, 10.168, 11.848], [4.382, 6.175, 8.015], [0.307, 8.926, 6.018], [2.952, 1.602, 7.492], [9.79, 5.402, 15.942], [8.896, 9.263, 11.157], [1.376, 6.742, 15.891], [4.702, 4.943, 10.411], [5.263, 8.869, 7.66], [9.434, 2.903, 10.698], [9.242, 0.361, 11.021], [6.665, 4.502, 8.808], [0.422, 9.418, 13.178], [1.79, 2.932, 9.232], [0.81, 10.486, 6.121], [1.442, 2.36, 13.598], [8.231, 9.89, 6.255], [2.609, 7.746, 16.276], [5.074, 6.54, 10.69], [1.775, 3.984, 13.631], [2.592, 1.626, 12.679], [0.596, 0.721, 8.507], [5.698, 0.061, 15.125], [0.147, 6.078, 13.621], [3.448, 6.298, 5.646], [4.139, 8.991, 5.356], [7.371, 9.2, 11.698], [2.514, 0.305, 11.662], [10.227, 10.416, 14.18], [2.056, 1.378, 8.825], [9.714, 8.555, 12.416], [9.248, 8.399, 9.839], [3.95, 3.911, 15.962], [6.57, 6.778, 10.1], [5.053, 0.275, 16.583], [9.946, 4.399, 10.372], [3.687, 9.789, 12.09], [1.498, 8.148, 5.227], [10.365, 4.466, 8.814], [10.419, 6.64, 15.124], [6.758, 9.815, 5.596], [2.825, 8.132, 7.437], [5.619, 3.651, 9.756], [8.307, 6.558, 8.107], [2.994, 7.885, 5.83], [4.165, 7.72, 9.927], [2.798, 0.69, 10.102], [9.29, 1.777, 11.84], [8.932, 0.849, 6.646], [3.799, 7.457, 15.227], [9.318, 9.075, 5.328], [3.603, 5.219, 6.907], [0.397, 2.699, 6.899], [4.455, 2.186, 7.294], [5.073, 0.924, 6.457], [5.969, 2.868, 11.106], [0.637, 4.885, 11.368], [5.297, 2.321, 8.693], [10.45, 8.149, 7.436], [1.056, 3.74, 8.007], [2.633, 6.264, 12.692], [9.045, 8.014, 8.266], [8.076, 9.159, 7.688], [2.138, 5.6, 24.714], [2.124, 9.276, 16.442], [9.134, 5.6, 24.71], [1.325, 0.519, 16.949], [9.164, 10.065, 20.948], [3.978, 5.5, 20.6], [6.747, 3.4, 16.098], [9.057, 3.316, 19.12], [9.127, 2.791, 24.77], [2.133, 0.35, 24.72], [0.385, 1.642, 24.348], [0.389, 0.388, 22.764], [1.906, 3.122, 19.702], [9.141, 9.479, 23.25], [9.139, 0.351, 24.721], [0.384, 3.114, 22.961], [3.886, 6.89, 24.346], [3.579, 4.2, 19.039], [5.518, 6.718, 19.885], [5.636, 8.04, 24.773], [7.276, 5.727, 20.54], [5.632, 0.349, 24.706], [2.158, 8.341, 19.331], [7.394, 0.383, 22.764], [2.137, 4.227, 23.242], [2.117, 4.412, 21.186], [2.341, 6.817, 20.583], [7.773, 1.878, 19.388], [7.887, 5.061, 16.587], [5.65, 9.642, 21.175], [9.132, 4.225, 23.244], [7.372, 5.636, 22.764], [0.202, 5.972, 20.511], [3.973, 0.22, 20.684], [9.196, 3.321, 17.144], [5.629, 4.23, 23.246], [2.138, 2.792, 24.77], [2.066, 9.508, 21.11], [2.136, 8.042, 24.772], [2.366, 1.522, 20.748], [5.587, 1.42, 14.197], [10.497, 2.204, 12.892], [7.391, 8.36, 22.961], [0.944, 10.035, 18.823], [5.631, 5.598, 24.724], [7.269, 9.584, 18.9], [3.874, 0.381, 22.758], [7.464, 7.007, 17.136], [5.637, 9.471, 23.243], [5.629, 2.79, 24.77], [5.318, 1.419, 19.959], [3.887, 8.356, 22.953], [0.057, 2.101, 19.821], [3.881, 1.64, 24.34], [3.58, 8.028, 13.277], [3.883, 3.104, 22.945], [5.66, 4.463, 21.141], [7.385, 6.889, 24.348], [0.389, 8.36, 22.951], [0.391, 5.637, 22.759], [7.379, 3.11, 22.951], [0.504, 0.368, 20.674], [0.389, 6.894, 24.342], [2.138, 9.478, 23.244], [3.89, 5.633, 22.762], [7.236, 0.29, 20.476], [7.5, 4.728, 18.722], [9.927, 0.371, 16.918], [7.382, 1.644, 24.342], [9.141, 8.04, 24.773], [2.19, 2.137, 17.833], [9.093, 4.446, 20.974], [5.252, 2.569, 17.85], [1.68, 8.573, 13.736], [8.781, 1.567, 15.229], [1.351, 1.981, 15.191], [5.109, 6.986, 12.271], [0.496, 4.559, 19.03], [1.732, 4.226, 16.54], [7.451, 7.901, 13.936], [5.242, 9.298, 14.136], [5.512, 8.326, 17.93], [3.769, 9.572, 19.056], [5.364, 4.003, 14.184], [7.286, 10.123, 15.315], [9.523, 7.934, 15.285], [7.991, 1.795, 12.788], [9.22, 8.601, 17.914], [0.457, 7.334, 18.94], [5.933, 0.645, 11.888], [7.06, 5.625, 14.733], [8.88, 6.925, 20.362]]}, "structure_after_r2SCAN": {"cell_angstrom": [10.5, 10.5, 30.0], "elements": "Si Si O O O Si O Si Si O O Si O O Si O O O O O O Si O O Si Si Si Si O O O Si O O O O Si O Si O O O O O Si O O O Si O O Si O Si O O Si O O O Si O Si O O O O O Si O Si O O O O Hf O Hf O Hf O O Hf O Hf Hf O O Hf O O O Hf O Hf O Hf O O O Hf O Hf O Hf Hf O Hf O O O O O O O O O O O O Hf O O O O Hf Hf O O Hf O O O Hf Hf Hf O Hf O O Hf O O O Ac O Ac O O O Ac Ac O Ac O Ac O O O Ac O Ac O O", "tags": "01101100010001111011011010111101100111011111110010010011101000001100010021211111222212222112121221111122111221211121212122121212122221222111221111111111111111111111", "positions_angstrom": [[5.265, 9.789, 6.282], [7.556, 5.765, 9.309], [2.818, 6.575, 17.429], [4.364, 3.748, 6.687], [8.623, 5.358, 10.472], [1.27, 5.191, 12.601], [2.082, 4.79, 7.338], [4.171, 7.804, 8.296], [0.012, 1.104, 7.009], [1.008, 10.056, 11.802], [4.382, 6.175, 8.015], [0.307, 8.926, 6.018], [2.952, 1.602, 7.492], [9.633, 4.945, 15.548], [8.863, 9.21, 11.106], [1.279, 6.238, 15.433], [4.616, 4.881, 10.266], [5.263, 8.869, 7.66], [9.27, 2.844, 10.567], [9.181, 0.285, 10.819], [6.665, 4.502, 8.808], [0.468, 9.255, 13.156], [1.803, 2.928, 9.215], [0.81, 10.486, 6.121], [1.307, 2.236, 13.482], [8.231, 9.89, 6.255], [2.41, 7.255, 16.003], [5.021, 6.444, 10.603], [1.636, 3.846, 13.514], [2.506, 1.524, 12.601], [0.596, 0.721, 8.507], [5.627, -0.335, 14.887], [-0.038, 5.923, 13.254], [3.448, 6.298, 5.646], [4.139, 8.991, 5.356], [7.317, 9.051, 11.511], [2.456, 0.188, 11.626], [10.638, 10.181, 14.397], [2.056, 1.378, 8.825], [9.602, 8.632, 12.461], [9.315, 8.319, 9.829], [3.87, 3.459, 15.789], [6.502, 6.76, 10.007], [4.905, -0.158, 16.302], [9.867, 4.324, 10.331], [3.617, 9.653, 12.001], [1.498, 8.148, 5.227], [10.365, 4.466, 8.814], [10.254, 6.24, 14.836], [6.758, 9.815, 5.596], [2.825, 8.132, 7.437], [5.615, 3.632, 9.749], [8.307, 6.558, 8.107], [2.994, 7.885, 5.83], [4.123, 7.69, 9.912], [2.777, 0.635, 10.07], [9.172, 1.678, 11.676], [8.932, 0.849, 6.646], [3.713, 7.147, 15.058], [9.318, 9.075, 5.328], [3.603, 5.219, 6.907], [0.397, 2.699, 6.899], [4.455, 2.186, 7.294], [5.073, 0.924, 6.457], [5.911, 2.858, 11.106], [0.656, 4.644, 11.215], [5.297, 2.321, 8.693], [10.45, 8.149, 7.436], [1.056, 3.74, 8.007], [2.604, 6.042, 12.466], [9.045, 8.014, 8.266], [8.076, 9.159, 7.688], [1.854, 4.903, 24.387], [1.856, 8.721, 16.294], [8.85, 4.903, 24.384], [1.03, 0.066, 16.437], [8.862, 9.429, 20.597], [3.684, 4.856, 20.279], [6.666, 2.931, 15.77], [8.805, 2.705, 18.838], [8.843, 2.093, 24.443], [1.849, -0.348, 24.393], [0.101, 0.944, 24.021], [0.105, -0.309, 22.438], [1.616, 2.412, 19.414], [8.856, 8.782, 22.924], [8.855, -0.346, 24.395], [0.1, 2.417, 22.635], [3.602, 6.192, 24.019], [3.257, 3.602, 18.715], [5.233, 6.048, 19.563], [5.352, 7.342, 24.446], [6.988, 5.094, 20.226], [5.347, -0.348, 24.38], [1.839, 7.713, 18.978], [7.11, -0.315, 22.437], [1.853, 3.53, 22.916], [1.888, 3.72, 20.887], [2.036, 6.16, 20.239], [7.478, 1.286, 19.024], [7.753, 4.61, 16.31], [5.373, 8.983, 20.867], [8.847, 3.528, 22.918], [7.088, 4.939, 22.437], [-0.064, 5.348, 20.203], [3.697, -0.464, 20.35], [9.045, 2.924, 16.881], [5.345, 3.532, 22.92], [1.854, 2.095, 24.444], [1.778, 8.812, 20.798], [1.852, 7.345, 24.445], [2.085, 0.827, 20.456], [5.516, 0.998, 13.925], [10.388, 1.982, 12.733], [7.106, 7.663, 22.634], [0.641, 9.384, 18.533], [5.347, 4.9, 24.398], [6.919, 9.022, 18.587], [3.59, -0.317, 22.432], [7.298, 6.508, 16.89], [5.353, 8.774, 22.916], [5.344, 2.093, 24.444], [5.033, 0.768, 19.674], [3.603, 7.659, 22.626], [-0.245, 1.477, 19.607], [3.597, 0.943, 24.013], [3.556, 7.8, 13.134], [3.599, 2.407, 22.619], [5.371, 3.799, 20.816], [7.101, 6.192, 24.021], [0.105, 7.663, 22.624], [0.106, 4.94, 22.432], [7.094, 2.413, 22.625], [0.221, -0.3, 20.338], [0.105, 6.196, 24.015], [1.854, 8.781, 22.918], [3.606, 4.936, 22.435], [6.916, -0.305, 20.147], [7.235, 4.129, 18.416], [9.671, 0.078, 16.805], [7.098, 0.946, 24.015], [8.857, 7.342, 24.447], [1.906, 1.52, 17.56], [8.785, 3.773, 20.673], [5.107, 2.117, 17.618], [1.663, 8.262, 13.503], [8.578, 1.307, 15.072], [1.188, 1.848, 15.041], [5.102, 6.757, 12.181], [0.233, 3.917, 18.793], [1.679, 3.916, 16.501], [7.351, 7.528, 13.727], [5.19, 8.896, 13.915], [5.242, 7.691, 17.577], [3.502, 8.869, 18.756], [5.23, 3.622, 13.942], [7.213, 9.737, 15.094], [9.431, 7.566, 15.111], [7.872, 1.603, 12.594], [8.978, 8.214, 17.681], [0.135, 6.676, 18.603], [5.859, 0.453, 11.606], [6.92, 5.249, 14.491], [8.606, 6.274, 20.166]]}, "run_times": ["melt and quench of 2 cells with the learned potential PET-MAD, 64 runs (164 atoms): 2,915 to 5,634 s each on 4 vCPUs (AMD EPYC, Intel Xeon).", "r²SCAN relaxation, 128 runs (164 atoms): 361 to 2,056 s each on 16 vCPUs (AMD EPYC, Intel Xeon).", "HSE06 single point, 4 runs (164 atoms): 862 to 1,192 s each on 16 vCPUs (AMD EPYC)."]}